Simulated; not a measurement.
{"formula": "Li2CeMgSe4", "space_group": "P2/m", "property": "band gap", "method": {"name": "HSE06, without phonons or spin–orbit coupling, but for the values that name the coupling", "program": "dft", "known_error": "In our three tests on gaps that end in an empty f level, HSE06 without spin–orbit coupling lay 0 to 1.1 eV above the measured optical gap."}, "notes": ["The change that spin–orbit coupling makes to the gap is from HSE06 made self-consistent with it.", "Coordinates of k are in the reciprocal axes of the conventional cell.", "The remaining notes are on the crystal's structure and ground state.", "r²SCAN leaves the 4f electron of trivalent Ce at the Fermi level, which can make an insulator a metal. A partly filled 4f shell has several states in r²SCAN, and a calculation can end in one that is up to 0.1 eV per atom above the lowest."], "caution": "The crystal's structure or ground state is in some doubt; see the notes after the results.", "structure": {"cell": {"a": 6.824, "b": 4.065, "c": 6.819, "beta": 109.16}, "sites": [["Li", "1a", 0, 0, 0], ["Li", "1f", 0, 0.5, 0.5], ["Ce", "1e", 0.5, 0.5, 0], ["Mg", "1g", 0.5, 0, 0.5], ["Se", "2m", 0.2457, 0, 0.7454], ["Se", "2n", 0.2578, 0.5, 0.2612]], "relaxed_in": "r²SCAN", "starting_structure": "a calculated one from the Alexandria database"}, "values": {"band_gap_eV": 1.67, "gap_type": "indirect, but nearly direct", "valence_top_at": "zone-boundary point k = (0, 0.5, 0)", "conduction_bottom_at": "zone-boundary point k = (0, 0.5, 0.5)", "least_direct_gap_eV": 1.69, "least_direct_gap_at": "zone-boundary point k = (0, 0.5, 0)", "band_gap_with_spin_orbit_eV": 1.56, "gap_type_with_spin_orbit": "direct", "conduction_bottom_with_spin_orbit_at": "zone-boundary point k = (0, 0.5, 0)", "least_direct_gap_with_spin_orbit_eV": 1.56}, "ground_state": {"method": "r²SCAN", "program": "dft", "energy_above_hull_meV_per_atom": 37, "band_gap_eV": 0.91, "magnetic_order": "none"}, "notes_on_the_results": {"notes": ["The remaining notes are on the crystal's structure and ground state.", "Its Ce comes out tetravalent, with no moment, which is doubtful in a compound without N, O, F or Cl: in our tests Ce was trivalent in all 30 such compounds that had a gap and a measured structure, though most of their formulas ask for that. So the real crystal, if it exists, may have moments on Ce, and then a narrower gap or none, whatever the method's usual error."]}, "run_times": {"this_property": ["HSE06 single point with band energies, 2 runs (8 atoms): 1.9 min (54 k-points, bands at 11 k-points) and 2.2 min (96 k-points, bands at 9 k-points) on 16 vCPUs.", "r²SCAN+SOC single point with band energies (8 atoms, 72 k-points, with a search for the band edges over many further k-points): 13 s on 16 vCPUs (Intel Xeon).", "HSE06+SOC single point with band energies (8 atoms, 54 k-points, bands at 2 k-points): 8.1 min on 16 vCPUs (Intel Xeon).", "Together these used 3.3 vCPU-hours."]}}